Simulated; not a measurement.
{"material": "amorphous Hf₈₅Y₁₅ oxide", "nominal_atomic_percent": {"Hf": 29.06, "O": 65.81, "Y": 5.13}, "how_its_cells_were_made": "The learned potential PET-MAD-S 1.6 cooled 6 melts of about 100 atoms (starting temperature 4300 to 4400 K) at 94 to 290 K/ps, with its pressure corrected to DFT's, to 45% of their starting temperature, and then to 300 K in a few ps. VASP, in r²SCAN+rVV10 without spin, then relaxed each glass's atoms and volume at 0 K. Springs kept the hot anions from pairing. So fast a quench leaves more disorder than a real glass has, and the composition may really crystallise or unmix.", "cell": "Number 4 of 6. One cell's values scatter about the glass's.", "atoms_in_the_cell": {"Hf": 29, "O": 64, "Y": 4}, "structure": {"method": "A learned potential's quench, last relaxed in r²SCAN+rVV10 by our DFT code.", "cubic_cell_side_angstrom": 10.71, "positions_angstrom": {"Hf": [[6.06, 2.77, 5.15], [3.39, 1.45, 6.43], [4.21, 7.66, 1.4], [5.83, 5.8, 4.14], [5.57, 10.59, 8.31], [0.78, 7.21, 6.54], [5.75, 10.64, 3.43], [3.61, 0.36, 0.58], [2.26, 9.22, 3.84], [8.38, 5.71, 6.21], [6.3, 6.88, 8.87], [1.63, 1.96, 3.29], [0.8, 9.83, 1.17], [1.5, 6.12, 0.53], [7.82, 8.73, 5.74], [3.76, 3.81, 0.66], [6.68, 2.63, 1.84], [6.52, 3.13, 8.78], [7.32, 7.94, 2.47], [4.52, 8.61, 5.92], [9.47, 4.57, 9.05], [8.15, 10.39, 10.14], [1.65, 2.88, 9.03], [0.4, 3.93, 6.0], [9.31, 7.45, 10.68], [9.07, 1.61, 6.9], [0.4, 10.38, 8.77], [2.41, 5.3, 3.53], [9.57, 2.3, 0.78]], "O": [[0.12, 3.28, 10.29], [9.68, 9.02, 9.5], [5.0, 1.03, 5.04], [3.1, 2.11, 10.34], [4.39, 10.0, 9.82], [4.79, 1.82, 7.99], [6.54, 4.76, 5.71], [10.62, 5.96, 10.04], [5.3, 7.31, 10.47], [7.67, 9.56, 3.76], [1.73, 3.55, 4.53], [0.79, 5.23, 2.22], [8.21, 8.98, 0.94], [6.79, 1.07, 9.38], [5.65, 9.12, 2.01], [10.37, 3.06, 7.79], [10.22, 0.38, 0.25], [3.96, 5.82, 4.84], [2.44, 4.58, 10.06], [6.0, 7.81, 4.8], [1.06, 5.82, 5.06], [8.1, 6.22, 9.61], [8.41, 3.64, 1.87], [2.95, 9.45, 1.73], [3.8, 10.17, 7.13], [5.05, 1.1, 1.9], [7.93, 4.4, 7.76], [2.3, 0.71, 4.71], [1.83, 10.05, 10.11], [1.9, 0.9, 1.62], [8.84, 10.54, 5.93], [2.52, 7.37, 3.02], [9.36, 4.33, 5.04], [6.91, 9.15, 9.1], [4.66, 7.41, 7.57], [10.25, 5.56, 7.26], [10.34, 1.95, 5.38], [7.91, 1.1, 1.11], [4.27, 3.24, 5.87], [10.42, 2.1, 2.63], [5.87, 3.84, 3.31], [2.17, 3.64, 7.27], [2.39, 8.29, 5.58], [5.8, 6.59, 2.3], [9.32, 0.65, 8.58], [3.44, 5.61, 1.58], [2.74, 7.5, 10.66], [0.35, 7.88, 1.01], [0.37, 9.93, 3.2], [8.63, 6.61, 1.68], [7.35, 7.23, 7.08], [2.17, 6.5, 7.77], [1.66, 1.12, 7.96], [9.57, 7.67, 5.85], [5.67, 3.33, 0.22], [7.16, 1.55, 3.7], [8.25, 3.19, 9.95], [2.94, 3.28, 2.4], [6.21, 9.72, 6.52], [0.99, 8.92, 7.69], [4.18, 9.56, 4.14], [7.18, 2.19, 6.79], [7.91, 6.48, 4.15], [5.45, 4.91, 8.61]], "Y": [[9.29, 0.54, 3.85], [3.83, 5.17, 7.07], [9.46, 5.16, 3.02], [2.95, 8.41, 8.76]]}}, "density": {"method": "The volume that VASP's r²SCAN+rVV10 gave after the learned potential's quench.", "known_error": "It was 4% from the measured density (root mean square) in 45 oxide glasses and dense films.", "g_per_cm3": 8.86}, "thermal_conductivity": {"method": "Calculated by the harmonic theory of Allen and Feldman, in r²SCAN+rVV10 without spin, by our plane-wave PAW DFT code. That relaxed the cell's atoms again at its volume, to 0.003 eV/Å, and found its force constants by perturbation theory, at 500 eV and Γ. They were interpolated to 4×4×4 wavevectors, with the long-ranged forces of the Born charges. A mode's diffusivity sums its couplings to the others by the heat flux, and we gave that sum's delta function a Gaussian's standard deviation of 1.1 meV, which is four spacings of the lower half of the modes. The modes have Bose–Einstein statistics, and the structure is frozen at every temperature. Anharmonicity, the long free paths of sound waves, any electrons' heat and a film's interfaces are left out.", "known_error": "It usually reads low, and it failed its check on films. For about 55 bulk oxide glasses at room temperature, it gave a median 0.8 of the measured value, and 0.65 to 1.1 for eight in ten. About a quarter of those were measured as diffusivities, which we multiplied by our own heat capacities. For 19 oxide and nitride films the median was 0.8 too, but that range was 0.5 to 1.6, and it predicted the changes between one laboratory's films no better than assuming none. In–Zn and In–Ga–Zn oxides read 0.45 to 0.75, and no oxide of Hf or Zr could be checked. Other temperatures are nearly unchecked, and the cold values can be much lower still, as Si₃N₄'s was at 100 K.", "at_300_k_w_per_m_k": 0.866, "along_x_y_and_z_at_300_k_w_per_m_k": [0.89, 0.882, 0.825], "by_temperature_w_per_m_k": {"100 K": 0.433, "150 K": 0.596, "200 K": 0.717, "250 K": 0.804, "300 K": 0.866, "400 K": 0.943, "500 K": 0.985, "600 K": 1.01}}, "dielectric_response": {"method": "Perturbation theory in r²SCAN+rVV10 by our DFT code, on a shifted 2×2×2 mesh, with the ions' part from the harmonic modes at Γ. One soft mode can dominate that part in a cell.", "known_error": "These weren't themselves checked against measurements. In 356 oxide cells both constants were a median 2% above those of a method in VASP, whose static constant erred by about 25% against measured oxides. That one was 1.6 to 1.8 times too high for five of nine films with much La or Zr, and only 0.4 to 0.6 of the four highest measured constants, those of Nb₂O₅, SrTa₂O₆, LaLuO₃ and a bismuth borate.", "electronic_dielectric_constant": 4.3, "static_dielectric_constant": 19.6, "mean_born_charges_e": {"Hf": 5.0, "O": -2.51, "Y": 3.98}}, "notes_on_the_results": {"remarks": ["1 of the 6 melts showed Bragg peaks at first, and ended amorphous only when cooled again, faster."]}, "run_times": ["r²SCAN+rVV10 relaxation, perturbation theory with a field and Allen–Feldman sums in our DFT code (97 atoms): 779 s on 16 vCPUs (AMD EPYC)."]}